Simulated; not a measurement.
{"formula": "Bi2GeS4", "space_group": "Pnma", "property": "dielectric response", "method": {"name": "r²SCAN perturbation theory for the field, and r²SCAN+rVV10 finite displacements for the vibrations, at 0 K", "program": "dft", "known_error": "In our tests of r²SCAN on salts of Pb or Bi, without spin–orbit coupling, the static permittivity was typically 17% from the measured one and up to 68% (12 crystals), and the electronic permittivity was typically 26% too low where it was over 10 (6 crystals)."}, "notes": ["The indices and the reflectance, at normal incidence, hold well below the gap and above the vibrations, and the polarisability is by Clausius and Mossotti's relation. A single permittivity is a mean over directions, and the single index and the reflectance follow from the mean electronic permittivity. The principal indices are listed lowest first, and the birefringence is their spread.", "Tensors have x along a and y in the plane of a and b, and a Born tensor is that of the atom at its site's listed position, with a row for each direction of the field. An element's sites are numbered in the structure's order.", "The listed frequencies are harmonic, at Γ and transverse, with each degenerate set given once. Stability away from Γ wasn't calculated.", "The remaining notes are on the crystal's structure and ground state.", "Without spin–orbit coupling, the gap in r²SCAN+rVV10 of a compound of Pb, Bi or Po can be far wider than the real one, as it is in PbTe and Bi₂Te₃.", "With spin–orbit coupling a gap in r²SCAN+rVV10 is usually too narrow, so it needn't be nearer the real one than the gap without."], "caution": "Some of these results are doubtful; see the notes after them.", "structure": {"cell": {"a": 11.921, "b": 3.934, "c": 14.656}, "sites": [["Bi", "4c", 0.0642, 0.25, 0.1026], ["Bi", "4c", 0.0893, 0.25, 0.5978], ["Ge", "4c", 0.2247, 0.25, 0.8226], ["S", "4c", 0.0309, 0.25, 0.7844], ["S", "4c", 0.0602, 0.25, 0.408], ["S", "4c", 0.2569, 0.25, 0.2104], ["S", "4c", 0.3509, 0.25, 0.4867]], "relaxed_in": "r²SCAN+rVV10", "starting_structure": "a guess, made by putting other elements into another crystal's structure, and relaxing or resizing it with learned potentials"}, "values": {"static_permittivity": 54.5, "electronic_permittivity": 12.4, "ionic_permittivity": 42.2, "refractive_index": 3.52, "principal_refractive_indices": [3.261, 3.624, 3.652], "birefringence": 0.391, "reflectance_below_the_gap": 0.31, "electronic_polarisability_Å3_per_formula_unit": 32.5, "static_permittivity_tensor": [[26.1, 0, 0], [0, 62.6, 0], [0, 0, 74.9]], "electronic_permittivity_tensor": [[10.6, 0, 0], [0, 13.1, 0], [0, 0, 13.3]], "born_charges_e": [{"site": "Bi1", "mean": 5.5, "tensor": [[4.91, 0, 0.58], [0, 5.72, 0], [0.45, 0, 5.88]]}, {"site": "Bi2", "mean": 4.96, "tensor": [[3.43, 0, 0.92], [0, 4.87, 0], [1.43, 0, 6.56]]}, {"site": "Ge", "mean": 3.13, "tensor": [[2.37, 0, -0.66], [0, 4.09, 0], [-0.42, 0, 2.93]]}, {"site": "S1", "mean": -3.33, "tensor": [[-3.03, 0, 0.81], [0, -2.43, 0], [1.67, 0, -4.54]]}, {"site": "S2", "mean": -2.72, "tensor": [[-1.65, 0, -0.63], [0, -3.58, 0], [-1.29, 0, -2.93]]}, {"site": "S3", "mean": -3.68, "tensor": [[-2.8, 0, -1.39], [0, -4.62, 0], [-0.84, 0, -3.63]]}, {"site": "S4", "mean": -3.86, "tensor": [[-3.23, 0, 0.06], [0, -4.06, 0], [0.15, 0, -4.27]]}], "infrared_active_frequencies_cm-1": [30, 32, 35, 35, 50, 50, 66, 66, 88, 88, 106, 115, 123, 126, 160, 165, 171, 179, 196, 199, 212, 215, 220, 233, 253, 257, 257, 267, 287, 289, 304, 315], "permittivity_that_each_adds": [0.37, 0.31, 3.77, 0.91, 2.33, 0.34, 0.75, 0.02, 2.45, 0.13, 5.67, 0.32, 12.9, 7.12, 2.08, 0.03, 0.02, 0.92, 0.07, 0.7, 0.21, 0.04, 0.1, 0.12, 0.05, 0.15, 0.03, 0.07, 0.02, 0.02, 0.13, 0.0], "other_optical_frequencies_cm-1": [25, 28, 32, 35, 37, 41, 50, 51, 53, 53, 56, 56, 59, 62, 73, 79, 87, 97, 100, 117, 122, 125, 140, 145, 148, 152, 156, 160, 172, 172, 183, 213, 213, 216, 217, 217, 217, 228, 230, 230, 233, 241, 258, 263, 271, 271, 293, 306, 308], "highest_polar_longitudinal_frequency_cm-1": 315}, "ground_state": {"method": "r²SCAN+rVV10", "program": "dft", "energy_above_hull_meV_per_atom": 60, "magnetic_order": "none"}, "notes_on_the_results": {"notes": ["The least direct gap is only 1.14 eV in r²SCAN+rVV10, whose gaps are usually too narrow, and spin–orbit coupling is left out, so the electronic permittivity and the figures that follow from it may be far off.", "Of the 42.2 that the ions add to the mean permittivity, 12.9 comes from the vibration at 123 cm⁻¹ (kinetic energy 80% S and 16% Bi), 7.12 from that at 126 cm⁻¹ (71% S and 20% Ge) and 5.67 from that at 106 cm⁻¹ (37% S, 33% Ge and 30% Bi). The lowest vibration that adds 0.1 or more is at 30 cm⁻¹ (74% Bi and 16% Ge), and adds 0.37. The polar vibrations' mean frequency, weighted by what each adds and taken over inverse squares, is 72 cm⁻¹.", "The lowest optical vibration's kinetic energy is 75% Bi, 14% S and 11% Ge, and the highest one's 85% S and 11% Ge.", "The structure's symmetry forbids piezoelectricity.", "The remaining notes are on the crystal's structure and ground state.", "The ground state's band edges weren't searched for again with spin–orbit coupling, so its gap with that may be too wide."]}, "run_times": {"this_property": ["r²SCAN+rVV10 finite-difference Γ-point phonons with their ground state (28 atoms, 40 k-points): 6.7 min on 16 vCPUs (Intel Xeon).", "r²SCAN DFPT permittivity and Born charges with their ground state (28 atoms, 40 k-points, 132-point k-mesh for the density and further k-points of its own for the field's response): 5.3 min on 16 vCPUs (AMD EPYC).", "Together these used 3.2 vCPU-hours."]}}